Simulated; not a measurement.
{"series": "Permittivity and gap: Ruddlesden–Popper Sr₃Ti₂O₇ with n times 1 Pb for Sr, in the lowest arrangement found, stress-free", "what_changes": "the share", "about": "These values are gathered from the members' own records, and the series may have further members that aren't given here. A pair of members is compared in the methods that have both. The methods disagree on it if two put it in opposite orders, each by more than any stated margin, and it's otherwise too close to tell if one is within that margin. Signs are counted likewise. A percentage is null where the mean size is within the margin. Agreement between methods doesn't show that they're right.", "quantities": [{"quantity": "1000 over the mean static permittivity", "methods_and_checks": [{"for": ["n = 0"], "about": "DFT in VASP at 0 K, in small ordered cells, from structures that the learned potential PET-MAD proposed. Each functional has its own relaxations. A ferroelectric cell's permittivity is that of one frozen domain. So a dopant or strain that makes it more polar can lower it here, and yet raise it at room temperature, by bringing the Curie point nearer. No such permittivity has a check against measurements. Of the checks against measurements that bear on such cells, r²SCAN+rVV10 passed 2 and missed 2, as the members' records say."}, {"for": ["n = 1 in 2 formula units, Sr₅PbTi₄O₁₄", "n = 2 in 2 formula units, Sr₄Pb₂Ti₄O₁₄", "n = 4 in 2 formula units, Sr₂Pb₄Ti₄O₁₄"], "about": "DFT in VASP at 0 K, in small ordered cells, from structures that the learned potential PET-MAD proposed. Each functional has its own relaxations. A ferroelectric cell's permittivity is that of one frozen domain. So a dopant or strain that makes it more polar can lower it here, and yet raise it at room temperature, by bringing the Curie point nearer. No such permittivity has a check against measurements. Of the checks against measurements that bear on such cells, r²SCAN+rVV10 passed 2 and missed 3, as the members' records say. It missed the check of changes with doping and alloying. A doped cell is one arrangement in one shape of cell, either of which can decide the sign of a change."}], "members": [{"member": "n = 0", "r²SCAN+rVV10": 9.9, "PBEsol": 7.2, "LDA": 11.2}, {"member": "n = 1 in 2 formula units, Sr₅PbTi₄O₁₄", "note": "By formal charges, its ions' shifts give a polarisation in µC/cm² of 7.3 in r²SCAN+rVV10, 7.6 in PBEsol and 6.3 in the LDA. Its own record lists a doubt.", "r²SCAN+rVV10": 8.5, "PBEsol": 6.4, "LDA": 9.6}, {"member": "n = 2 in 2 formula units, Sr₄Pb₂Ti₄O₁₄", "note": "As the cell repeats, its added Pb atoms form endless rows of sites under 4 Å apart.", "r²SCAN+rVV10": 11.6, "PBEsol": 9.5, "LDA": 11.5}, {"member": "n = 4 in 2 formula units, Sr₂Pb₄Ti₄O₁₄", "note": "As the cell repeats, its remaining Sr atoms form endless sheets of sites under 4 Å apart. Its own record lists a doubt.", "r²SCAN+rVV10": 17.9, "PBEsol": 14.0, "LDA": 13.6}], "agreement": {"margin": 0.4, "all methods": {"on_each_member's_sign": {"agree": 4, "disagree": 0}, "on_each_pair's_order": {"agree": 5, "disagree": 0, "too_close_to_tell": 1}}, "PBEsol against r²SCAN+rVV10": {"on_each_member's_sign": {"agree": 4, "disagree": 0}, "on_each_pair's_order": {"agree": 6, "disagree": 0}, "mean_difference": -2.7, "mean_absolute_difference_as_percent_of_the_mean_size": 22.5, "mean_absolute_difference_in_changes_between_members_as_percent_of_their_mean_size": 20.1}, "LDA against r²SCAN+rVV10": {"on_each_member's_sign": {"agree": 4, "disagree": 0}, "on_each_pair's_order": {"agree": 5, "disagree": 0, "too_close_to_tell": 1}, "mean_difference": -0.5, "mean_absolute_difference_as_percent_of_the_mean_size": 14.2, "mean_absolute_difference_in_changes_between_members_as_percent_of_their_mean_size": 60.2}}}, {"quantity": "the permittivity between fields of ±1 MV/cm along the most polarisable axis", "methods_and_checks": [{"for": ["n = 0"], "about": "DFT in VASP at 0 K, in small ordered cells, from structures that the learned potential PET-MAD proposed. Each functional has its own relaxations. Of the checks against measurements that bear on such cells, r²SCAN+rVV10 passed none and missed 1, as the members' records say."}, {"for": ["n = 1 in 2 formula units, Sr₅PbTi₄O₁₄", "n = 2 in 2 formula units, Sr₄Pb₂Ti₄O₁₄", "n = 4 in 2 formula units, Sr₂Pb₄Ti₄O₁₄"], "about": "DFT in VASP at 0 K, in small ordered cells, from structures that the learned potential PET-MAD proposed. Each functional has its own relaxations. Of the checks against measurements that bear on such cells, r²SCAN+rVV10 passed none and missed 1, as the members' records say. A doped cell is one arrangement in one shape of cell, either of which can decide the sign of a change."}], "members": [{"member": "n = 0", "r²SCAN+rVV10": 113.0, "PBEsol": 136.0, "LDA": 106.0}, {"member": "n = 1 in 2 formula units, Sr₅PbTi₄O₁₄", "note": "Its own record lists a doubt.", "r²SCAN+rVV10": 143.0, "PBEsol": 163.0, "LDA": 131.0}, {"member": "n = 2 in 2 formula units, Sr₄Pb₂Ti₄O₁₄", "note": "As the cell repeats, its added Pb atoms form endless rows of sites under 4 Å apart.", "r²SCAN+rVV10": 120.0, "PBEsol": 140.0, "LDA": 118.0}, {"member": "n = 4 in 2 formula units, Sr₂Pb₄Ti₄O₁₄", "note": "As the cell repeats, its remaining Sr atoms form endless sheets of sites under 4 Å apart. Its own record lists a doubt.", "r²SCAN+rVV10": 69.0, "PBEsol": 97.2, "LDA": 99.7}], "agreement": {"margin": 3.9, "all methods": {"on_each_member's_sign": {"agree": 4, "disagree": 0}, "on_each_pair's_order": {"agree": 6, "disagree": 0}}, "PBEsol against r²SCAN+rVV10": {"on_each_member's_sign": {"agree": 4, "disagree": 0}, "on_each_pair's_order": {"agree": 6, "disagree": 0}, "mean_difference": 22.8, "mean_absolute_difference_as_percent_of_the_mean_size": 20.5, "mean_absolute_difference_in_changes_between_members_as_percent_of_their_mean_size": 12.1}, "LDA against r²SCAN+rVV10": {"on_each_member's_sign": {"agree": 4, "disagree": 0}, "on_each_pair's_order": {"agree": 6, "disagree": 0}, "mean_difference": 2.43, "mean_absolute_difference_as_percent_of_the_mean_size": 11.6, "mean_absolute_difference_in_changes_between_members_as_percent_of_their_mean_size": 58.1}}}, {"quantity": "the gap, in eV", "methods_and_checks": [{"for": ["n = 0"], "about": "DFT in VASP at 0 K, in small ordered cells, from structures that the learned potential PET-MAD proposed. Each functional has its own relaxations, but for the hybrids and any G₀W₀, which are on the r²SCAN+rVV10 structures. Of the checks against measurements that bear on such cells, HSE06 passed 1 and missed none, as the members' records say."}, {"for": ["n = 1 in 2 formula units, Sr₅PbTi₄O₁₄", "n = 2 in 2 formula units, Sr₄Pb₂Ti₄O₁₄", "n = 4 in 2 formula units, Sr₂Pb₄Ti₄O₁₄"], "about": "DFT in VASP at 0 K, in small ordered cells, from structures that the learned potential PET-MAD proposed. Each functional has its own relaxations, but for the hybrids and any G₀W₀, which are on the r²SCAN+rVV10 structures. Of the checks against measurements that bear on such cells, HSE06 passed 1 and missed none, as the members' records say. A doped cell is one arrangement in one shape of cell, either of which can decide the sign of a change."}], "members": [{"member": "n = 0", "r²SCAN+rVV10": 2.35, "PBEsol": 1.92, "LDA": 1.91, "HSE06": 3.47, "dielectric-dependent hybrid": 3.61}, {"member": "n = 1 in 2 formula units, Sr₅PbTi₄O₁₄", "note": "Its own record lists a doubt.", "r²SCAN+rVV10": 1.73, "PBEsol": 1.39, "LDA": 1.27, "HSE06": 2.55, "dielectric-dependent hybrid": 2.67}, {"member": "n = 2 in 2 formula units, Sr₄Pb₂Ti₄O₁₄", "note": "As the cell repeats, its added Pb atoms form endless rows of sites under 4 Å apart.", "r²SCAN+rVV10": 2.04, "PBEsol": 1.68, "LDA": 1.51, "HSE06": 2.88, "dielectric-dependent hybrid": 2.92}, {"member": "n = 4 in 2 formula units, Sr₂Pb₄Ti₄O₁₄", "note": "As the cell repeats, its remaining Sr atoms form endless sheets of sites under 4 Å apart. Its own record lists a doubt.", "r²SCAN+rVV10": 2.6, "PBEsol": 2.22, "LDA": 2.12, "HSE06": 3.61, "dielectric-dependent hybrid": 3.49}], "agreement": {"margin": 0.02, "all methods": {"on_each_member's_sign": {"agree": 4, "disagree": 0}, "on_each_pair's_order": {"agree": 5, "disagree": 1}}, "PBEsol against r²SCAN+rVV10": {"on_each_member's_sign": {"agree": 4, "disagree": 0}, "on_each_pair's_order": {"agree": 6, "disagree": 0}, "mean_difference": -0.378, "mean_absolute_difference_as_percent_of_the_mean_size": 17.3, "mean_absolute_difference_in_changes_between_members_as_percent_of_their_mean_size": 9.9}, "LDA against r²SCAN+rVV10": {"on_each_member's_sign": {"agree": 4, "disagree": 0}, "on_each_pair's_order": {"agree": 6, "disagree": 0}, "mean_difference": -0.478, "mean_absolute_difference_as_percent_of_the_mean_size": 21.9, "mean_absolute_difference_in_changes_between_members_as_percent_of_their_mean_size": 9.9}, "HSE06 against r²SCAN+rVV10": {"on_each_member's_sign": {"agree": 4, "disagree": 0}, "on_each_pair's_order": {"agree": 6, "disagree": 0}, "mean_difference": 0.947, "mean_absolute_difference_as_percent_of_the_mean_size": 43.5, "mean_absolute_difference_in_changes_between_members_as_percent_of_their_mean_size": 36.6}, "dielectric-dependent hybrid against r²SCAN+rVV10": {"on_each_member's_sign": {"agree": 4, "disagree": 0}, "on_each_pair's_order": {"agree": 5, "disagree": 1}, "mean_difference": 0.992, "mean_absolute_difference_as_percent_of_the_mean_size": 45.5, "mean_absolute_difference_in_changes_between_members_as_percent_of_their_mean_size": 40.8}}}]}